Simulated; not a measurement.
{"formula": "InGa2As3", "space_group": "Cc", "property": "pair of antisites", "of": {"defect": "Ga and In on each other's sites", "charge": 0}, "method": {"name": "r²SCAN+rVV10 supercell, relaxed in a fixed cell", "program": "dft", "known_error": "It wasn't checked against measurement; in our tests larger cells changed it by up to 0.52 eV, and may change it by more where the two atoms aren't neighbours or leave their sites."}, "notes": ["Two nearby atoms of unlike elements, from among As, Ga and In, were exchanged in a supercell of 60 atoms that repeats every 11.5 Å, and all atoms were relaxed in the fixed cell.", "Only the neutral defect was calculated, though in a crystal with a gap a charged one may cost less.", "An element's sites are numbered in the order in which the structure lists them."], "caution": "The crystal's structure or ground state is in some doubt; see the notes after the results.", "values": {"energy_to_exchange_two_nearby_atoms_eV": 0.05}, "structure": {"cell": {"a": 7.085, "b": 12.295, "c": 7.073, "beta": 109.27}, "sites": [["In", "4a", 0, 0.086, 0], ["Ga", "4a", 0.0003, 0.417, -0.0001], ["Ga", "4a", 0.4992, 0.246, -0.0006], ["As", "4a", 0.364, 0.4071, 0.1102], ["As", "4a", 0.3675, 0.2399, 0.6302], ["As", "4a", 0.3918, 0.0817, 0.1321]], "relaxed_in": "r²SCAN+rVV10", "starting_structure": "a calculated one from the Alexandria database"}, "ground_state": {"method": "r²SCAN+rVV10", "program": "dft", "energy_above_hull_meV_per_atom": 11, "magnetic_order": "none"}, "notes_on_the_results": {"notes": ["The cheapest pair is Ga2–In (4.18 Å), whose exchange takes 0.05 eV.", "The mean distance to the atoms that were nearest to each site goes from 2.46 to 2.61 Å with In on Ga2's site (4 As) and from 2.62 to 2.47 Å with Ga on In's site (4 As).", "The crystal's gap in r²SCAN+rVV10 is 0.64 eV, and the swap leaves no level deep in it, and no free electrons or holes.", "A learned potential (PET-OMat) gave DFT its first guesses, and found no other low minimum by pushing the atoms around this pair, leaving aside any in which it goes back. Also relaxed: Ga2–In (4.05 Å), 0.03 eV higher; Ga2–In (4.09 Å), 0.04 eV higher; Ga1–In (4.07 Å), 0.04 eV higher; Ga1–In (4.11 Å), 0.05 eV higher; Ga1–In (4.10 Å), 0.06 eV higher. Further pairs were relaxed only with that potential, which puts As2–Ga1 (2.46 Å), As2–Ga2 (2.47 Å), As3–Ga1 (2.46 Å) and 7 more higher, though it can misrank them.", "The remaining notes are on the crystal's structure and ground state.", "At its size, the gap in r²SCAN+rVV10 is typically 20 to 40% too narrow, by our tests, and can be under half the real one."]}, "run_times": {"this_property": ["The learned potential PET-OMat, relaxations of a supercell with an antisite pair (60 atoms, 16 defect positions): 31 s on 16 vCPUs (AMD EPYC).", "r²SCAN+rVV10 relaxation in a fixed cell, 7 runs (60 atoms, 9 k-points, 4 steps): 49 to 56 s each on 16 vCPUs (AMD EPYC), summing to 6.2 min.", "r²SCAN+rVV10 single point, 19 runs: from 16 s (12 atoms, 150 k-points) to 1.9 min (60 atoms, 30 k-points) on 16 vCPUs (AMD EPYC), summing to 24 min.", "r²SCAN+rVV10 single point (12 atoms, 45 k-points): 12 s on 4 vCPUs (AMD EPYC).", "Together these used 8.1 vCPU-hours.", "Its runs, timed or not, include those on the perfect crystal."]}}